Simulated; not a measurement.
{"formula": "La2NiAgZn", "space_group": "P2_1/m", "property": "surface energy and work function", "of": {"face": "(1 0 0)", "termination": "Zn, with Ag at 0.57 Å beneath it as cut"}, "method": {"name": "r²SCAN on a slab", "program": "dft", "known_error": "In our r²SCAN tests, work functions were 0.2 eV too low on average and up to 0.7 (37 faces of 16 crystals), and five elements' mean surface energies within 21% of measurement; compounds' are untested."}, "notes": ["The surface stress is rough: in our test on one face of a metal, it went from 0.8 to 1.9 N/m with the mesh and the thickness.", "The slab is bare and stoichiometric. A learned potential (PET-OMat) chose its cut and starting positions, from which r²SCAN relaxed it. A reconstruction may have been missed, and no other thickness was tried."], "structure": {"cell": {"a": 7.345, "b": 4.561, "c": 7.598, "beta": 112.29}, "sites": [["La", "2e", 0.134, 0.25, 0.3463], ["La", "2e", 0.2845, 0.25, 0.957], ["Ni", "2e", 0.9081, 0.25, 0.9294], ["Ag", "2e", 0.6513, 0.25, 0.3527], ["Zn", "2e", 0.5668, 0.25, 0.6887]], "relaxed_in": "r²SCAN", "starting_structure": "a calculated one from the Alexandria database", "slab": {"atoms": 20, "thickness_A": 13.6, "surface_cell": {"a": 4.56, "b": 7.6, "gamma": 90.0}}}, "values": {"surface_energy_J_per_m2": 0.83, "work_function_eV": 3.31, "tensile_surface_stress_averaged_over_directions_N_per_m": 0.3, "outer_atoms_move_out_from_slab_middle_A": {"Zn": -0.31}}, "ground_state": {"method": "r²SCAN", "program": "dft", "energy_above_hull_meV_per_atom": 4, "magnetic_order": "none"}, "notes_on_the_results": {"notes": ["The cut breaks 11.5 Ag–Zn (2.74 Å), 11.5 La–Zn (3.26 to 3.41 Å), 5.8 La–Ag (3.19 Å) and 5.8 La–La (3.75 Å) bonds per nm², for the two new faces together."]}, "run_times": {"this_property": ["The learned potential PET-OMat, first guess at the structure, which DFT may not use (10 atoms): 11 s on 4 vCPUs (Intel Xeon).", "The learned potential PET-OMat, screening and relaxations of candidate slabs, 3 runs (at most 112 atoms): from 31 s (1 face) to 3.9 min (14 faces) on 16 vCPUs, summing to 4.9 min.", "r²SCAN relaxation in a fixed cell, 3 runs (40 k-points, cell with vacuum): from 24 s (20 atoms, 5 steps) to 96 s (30 atoms, 6 steps) on 16 vCPUs, summing to 2.6 min.", "r²SCAN single point, 6 runs: from 19 s (10 atoms, 960 k-points) to 70 s (30 atoms, 84 k-points, cell with vacuum) on 16 vCPUs (AMD EPYC), summing to 3.6 min.", "Together these used 3.0 vCPU-hours.", "These runs were for 3 cuts of its faces together."]}}